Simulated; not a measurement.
{"formula": "Pd7Au", "space_group": "Fm-3m", "property": "magnetic ground state among collinear orders", "method": {"name": "r²SCAN", "program": "dft", "known_error": "On metals with no moment on V to Ni or in an f shell in our tests, it told rightly whether a magnet has a net moment or is an antiferromagnet in 4 of 7, gave moments to 7 of 18 that have no magnetic order, and made weak magnets' moments several times too large. Its competing phases and elements may have used one too. Put on one zero, their energies agreed within 0.13 meV per atom in nine of ten, but about one magnetic run in fifty ended in another state."}, "notes": ["The moments are spins alone, and a site's is that within a sphere whose radius is about 0.4 of its atom's shortest bond.", "A label such as Pd1 counts that element's sites, in the structure's order.", "The values with spin–orbit coupling rest on a further run, with no atom moved and the spins started along c. All the others leave it out."], "caution": "Some of these results are doubtful; see the notes after them.", "structure": {"cell": {"a": 7.879}, "sites": [["Pd", "4a", 0, 0, 0], ["Pd", "24d", 0, 0.25, 0.25], ["Au", "4b", 0.5, 0.5, 0.5]], "relaxed_in": "r²SCAN", "starting_structure": "a calculated one from the Alexandria database"}, "values": {"magnetic_order": "ferromagnetic", "kind_of_order_is_decided_in_this_method": true, "net_moment_μB_per_formula_unit": 2.21, "magnetisation_T": 0.21, "site_moments_μB": {"Pd1": 0.37, "Pd2": 0.32}, "spin_polarisation_at_fermi_level_percent": -49, "with_spin_orbit": {"sizes_of_spin_moments_μB": {"Pd": 0.32}, "net_spin_moment_μB_per_formula_unit": 2.12}, "without_it_on_the_same_k_points": {"sizes_of_spin_moments_μB": {"Pd": 0.35}, "net_spin_moment_μB_per_formula_unit": 2.31}, "list_of_orders": [{"order": "parallel spins", "energy_meV_per_magnetic_atom": 0}, {"order": "no moments", "energy_meV_per_magnetic_atom": 17.6}]}, "ground_state": {"method": "r²SCAN", "program": "dft", "energy_above_hull_meV_per_atom": 5}, "notes_on_the_results": {"notes": ["By their coarse meshes of k-points, the list's energies can be several meV off.", "The polarisation is averaged over about 0.1 eV, and is negative since it favours the minority spin.", "DFT often gives a metal weak moments that the real one lacks, so this one's may not be real.", "This is the lowest state found from ten collinear starts. The list's distances and energies, per Pd, are from rougher runs with fewer k-points, on the structure relaxed from parallel spins. With the full k-points, and relaxed only where that promised a gain, the best other state lies 6.4 meV per Pd higher."]}}